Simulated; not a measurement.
{"formula": "La2Ag3Zn2", "space_group": "Cmcm", "property": "orbital make-up of the electronic states", "method": {"name": "r²SCAN, with Löwdin's projections of the states", "program": "our DFT code", "known_error": "In our tests on 61 crystals, our DFT code and VASP agreed within 0.05 eV on a centre and 1 point on a share nine times in ten, but another choice of orbitals often changes a share by 10 to 60% of itself, and typically moves a centre by 0.1 eV, or by 0.3 for an early metal's d and 0.7 for a metal's p."}, "notes": ["Our DFT code projects the states on free atoms' orbitals, made orthogonal by Löwdin's method, and our own script averages over energy, so counts and shares are approximate.", "A shell's centre is the mean energy of the middle 80% of its filled states, over all its element's atoms, and its marks are the means around their 10% and 90% points. Its count includes its share of the bonds, so a formally empty shell has one too.", "In our tests against measurement (in arXiv:1505.05245 and arXiv:2007.11150), r²SCAN put the d states of Zn and Cd 1.6 to 3.2 eV too high.", "Energies are from the Fermi level, and states are counted down to −12 eV, or −17 for La 5d and Zn 3d. A shell may have gaps between its marks, so its centre is a mean and needn't be a level. Weight in a distant band can pull a mark far out, and the centre too.", "Densities of states are of both spins, and are converged to about 5%, except beside narrow peaks and in dips. Those at the Fermi level are averaged over about 0.1 eV, so beside a steep edge they take in its tail.", "The rest of the states lies in shells that aren't named, such as most elements' outer s, or in no orbital, as between the atoms. Most metals' empty p shells aren't projected on, so their neighbours' counts and shares take in part of that weight.", "The d shell of La is wide enough to take in part of the neighbours' states, so its weight in the filled states and at the Fermi level can be too high.", "The f shell of La is empty in the free atom, so its count is mixed in from other states, and its weight in the filled states and at the Fermi level depends much on the projection."], "values": {"filled_shells": {"La 5d": {"electrons_per_atom": 2.4, "centre_eV": -2.08, "lower_mark_eV": -5.7, "upper_mark_eV": -0.2}, "La 4f": {"electrons_per_atom": 0.2, "centre_eV": -1.66, "lower_mark_eV": -5.5, "upper_mark_eV": -0.1}, "Ag 4d": {"electrons_per_atom": 9.8, "centre_eV": -5.31, "lower_mark_eV": -6.1, "upper_mark_eV": -4.5}, "Zn 3d": {"electrons_per_atom": 10.0, "centre_eV": -7.42, "lower_mark_eV": -7.7, "upper_mark_eV": -6.9}}, "states_at_the_fermi_level_per_eV_per_atom": 0.71, "mean_states_per_eV_per_atom_in_ranges_from_the_fermi_level": {"−1.5 to 0 eV": 0.46, "−0.3 to 0 eV": 0.62, "0 to 0.3 eV": 0.83, "0 to 1.5 eV": 0.86}, "shares_at_the_fermi_level_percent": {"La 5d": 56, "La 4f": 6, "Ag 4d": 3, "the rest": 35}, "states_at_the_fermi_level_per_eV_per_atom_of_its_element": {"La 5d": 1.4, "La 4f": 0.14, "Ag 4d": 0.049, "Zn 3d": 0.008}}, "structure": {"cell": {"a": 4.423, "b": 19.833, "c": 7.359}, "sites": [["La", "4c", 0, 0.0619, 0.25], ["La", "4c", 0, 0.837, 0.25], ["Ag", "4c", 0, 0.2238, 0.25], ["Ag", "8f", 0, 0.4362, 0.0642], ["Zn", "8f", 0, 0.3103, 0.5663]], "relaxed_in": "r²SCAN", "starting_structure": "a calculated one from the Alexandria database"}, "ground_state": {"method": "r²SCAN", "program": "our DFT code", "energy_above_hull_meV_per_atom": 52, "magnetic_order": "none"}, "notes_on_the_results": {"notes": ["Within 1.5 eV of the Fermi level the density of states, per eV and atom and averaged over about 0.1 eV, is highest (3.11) at the upper end of that range. Within 1.5 eV of the Fermi level it is lowest (0.28) at −1.20 eV."]}, "run_times": {"this_property": ["Our DFT code, r²SCAN single point with density of states (14 atoms, 320 k-points, 2,025-point k-mesh for the density of states): 2.8 min on 16 vCPUs (Intel Xeon)."]}}